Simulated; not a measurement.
{"material": "amorphous Al₀.₈Si₀.₂O₁.₆ on Si₃Ge", "family": "amorphous insulators on silicon, germanium and other cubic channels", "design": {"channel": "Si3Ge", "host": "Al", "guest": "Si", "share": 0.2, "nitrogen": 0}, "what": "one periodic stack of amorphous Al₀.₈Si₀.₂O₁.₆ and Si₃Ge(001), with two interfaces", "formula": "Al44Ge24O104Si75", "method": "A stack is periodic, with two abrupt interfaces on Si₃Ge(001), and has no native oxide, interlayer, hydrogen or fixed charge. The insulator has just enough extra anions to take the electrons of the faces' cut bonds. The channel is an unstrained, ordered cell of eight atoms, and not a random alloy. The insulator was melted and quenched between the faces by the learned potential PET-MAD, with every mass set to 25 u, under restraints that keep the channel whole, its back bonds free of anions, the anions apart and the film unpolarised. Then r²SCAN relaxed it for up to about eight steps at one k-point, with the channel's inner planes held, and lined up the two sides by the potentials at their atoms. The insulator's edges are medians over 6 cells of the glass alone, which PET-MAD quenched and r²SCAN relaxed. They are from PBE0 with 1/ε∞ of exact exchange, in one snapshot of PET-MAD's zero-point and 300 K vibrations. The channel's edges are HSE06's at r²SCAN's lattice, with the valence edge raised as spin–orbit coupling raises r²SCAN's. The code is our DFT code, but for the channel's lattice and spin–orbit shift and the glass's ε∞, which are VASP's.", "check_against_measurements": {"summary": "This method failed its check, against internal photoemission from one group on 12 channels and photoemission from seven groups on silicon. Between channels, a change in the insulator's conduction edge over the channel's valence edge was 0.68 eV off (root mean square), where 0.5 was allowed and predicting no change gives 0.70. A change of insulator was 0.69 eV off for electrons, against 0.64, and 0.87 for holes, against 0.92. Without silica, both were about twice as far off as predicting no change. Against internal photoemission, the conduction edges of insulators other than silica lay 0.5 eV too low on silicon, on average, and 0.5 eV too high on germanium. Barriers for holes were 0.7 eV too high on average, and Al₂O₃'s and HfO₂'s on silicon 0.9 to 2.3 eV too high. Nine of the alloy channels weren't compared, SiGe among them. The channel's gap, which the barrier for electrons subtracts, is unchecked, as are the density, the permittivity and the bonds.", "properties": {}}, "caveats": ["The potential feels no long-range field, and it sets where the ions near the interface end up, and so the interface's dipole. Melting eight pairs again in r²SCAN moved their mean barriers by up to 0.7 eV, and the standard errors leave that out.", "A stack has a gap if r²SCAN gives it over 0.3 eV at its one k-point. The others are averaged in, and the mean is unsound if they are the majority.", "By our own rule, a cell is partly crystallised if its cations' strongest Bragg peak is over half a perfect crystal's. Glassy ones have 0.15 to 0.4 of it, and some lie between.", "The hybrid's gaps of these glasses can miss those of real films by about 2 eV either way. Silica's is 9.9 eV against a measured 8.9 (Afanas'ev and Stesmans, 2000)."], "against_photoemission": "This very pair wasn't compared. In the check's Al₂O₃ on Si, the insulator's conduction edge over the channel's valence edge is 1.37 eV below the median of 4 series of measurements (whose values span 0.6 eV), and the barrier for holes is 1.87 eV above the median of 6 series of measurements (whose values span 1.0 eV). This design may miss by another amount.", "this_stack": {"electron_barrier_ev": null, "hole_barrier_ev": null, "r2scan_gap_at_one_k_point_ev": 0.798}, "mean_of_all_stacks": {"electron_barrier_ev": null, "hole_barrier_ev": null, "percent_with_a_gap": 100.0}, "partly_crystallised": false, "strongest_bragg_peak_of_the_cations": 0.238, "mean_atom_of_the_channel_faces": {"bonds_to_insulator_anions": 1.938, "bonds_to_insulator_cations": 0.0, "bonds_along_the_face": 0.0, "share_with_under_four_bonds": 0.062}, "largest_force_left_ev_angstrom": 0.088, "quench_ps": 13.8, "structure_from_learned_potential": {"lattice_angstrom": [[10.99, 0.0, 0.0], [0.0, 10.99, 0.0], [0.0, 0.0, 32.454]], "sites_fractional": [["Si", 0.9596, 0.9286, 0.4279], ["Si", 0.2331, 0.2585, 0.439], ["Si", 0.97, 0.4962, 0.4253], ["Si", 0.2897, 0.7786, 0.4159], ["Si", 0.4766, 0.9958, 0.4205], ["Si", 0.7791, 0.2768, 0.4337], ["Si", 0.5648, 0.5381, 0.4274], ["Si", 0.739, 0.7554, 0.4095], ["Ge", 0.1249, 0.3805, 0.3887], ["Si", 0.3591, 0.1405, 0.3862], ["Ge", 0.1211, 0.87, 0.3797], ["Si", 0.398, 0.6234, 0.3838], ["Ge", 0.6365, 0.3729, 0.3846], ["Si", 0.8836, 0.1198, 0.3934], ["Ge", 0.61, 0.8876, 0.3755], ["Si", 0.8751, 0.6258, 0.3766], ["Si", 0.0013, 0.2474, 0.3443], ["Ge", 0.2497, 0.0076, 0.3395], ["Si", 0.0018, 0.747, 0.3362], ["Ge", 0.2546, 0.5024, 0.3423], ["Si", 0.4972, 0.2512, 0.342], ["Ge", 0.7572, 0.0116, 0.3407], ["Si", 0.4985, 0.7481, 0.3362], ["Ge", 0.7503, 0.4961, 0.3367], ["Si", 0.1236, 0.1264, 0.2963], ["Si", 0.3764, 0.3736, 0.2963], ["Si", 0.1236, 0.6264, 0.2963], ["Si", 0.3764, 0.8736, 0.2963], ["Si", 0.6236, 0.1264, 0.2963], ["Si", 0.8764, 0.3736, 0.2963], ["Si", 0.6236, 0.6264, 0.2963], ["Si", 0.8764, 0.8736, 0.2963], ["Si", 0.9986, 0.0014, 0.2549], ["Si", 0.2514, 0.2486, 0.2549], ["Si", 0.9986, 0.5014, 0.2549], ["Si", 0.2514, 0.7486, 0.2549], ["Si", 0.4986, 0.0014, 0.2549], ["Si", 0.7514, 0.2486, 0.2549], ["Si", 0.4986, 0.5014, 0.2549], ["Si", 0.7514, 0.7486, 0.2549], ["Ge", 0.1236, 0.3736, 0.2126], ["Si", 0.3764, 0.1264, 0.2126], ["Ge", 0.1236, 0.8736, 0.2126], ["Si", 0.3764, 0.6264, 0.2126], ["Ge", 0.6236, 0.3736, 0.2126], ["Si", 0.8764, 0.1264, 0.2126], ["Ge", 0.6236, 0.8736, 0.2126], ["Si", 0.8764, 0.6264, 0.2126], ["Si", 0.9986, 0.2486, 0.1693], ["Ge", 0.2514, 0.0014, 0.1693], ["Si", 0.9986, 0.7486, 0.1693], ["Ge", 0.2514, 0.5014, 0.1693], ["Si", 0.4986, 0.2486, 0.1693], ["Ge", 0.7514, 0.0014, 0.1693], ["Si", 0.4986, 0.7486, 0.1693], ["Ge", 0.7514, 0.5014, 0.1693], ["Si", 0.1236, 0.1264, 0.127], ["Si", 0.3764, 0.3736, 0.127], ["Si", 0.1236, 0.6264, 0.127], ["Si", 0.3764, 0.8736, 0.127], ["Si", 0.6236, 0.1264, 0.127], ["Si", 0.8764, 0.3736, 0.127], ["Si", 0.6236, 0.6264, 0.127], ["Si", 0.8764, 0.8736, 0.127], ["Si", 0.9991, 0.0016, 0.086], ["Si", 0.2469, 0.2543, 0.0861], ["Si", 0.9988, 0.4998, 0.0859], ["Si", 0.2542, 0.7491, 0.0858], ["Si", 0.4957, 0.0071, 0.0837], ["Si", 0.754, 0.2471, 0.0844], ["Si", 0.5018, 0.4956, 0.0835], ["Si", 0.7473, 0.7541, 0.0874], ["Ge", 0.119, 0.3735, 0.0413], ["Si", 0.3706, 0.14, 0.0425], ["Ge", 0.1225, 0.8705, 0.0452], ["Si", 0.3891, 0.6413, 0.0427], ["Ge", 0.623, 0.3579, 0.0398], ["Si", 0.8853, 0.1293, 0.042], ["Ge", 0.633, 0.8859, 0.0435], ["Si", 0.8694, 0.6253, 0.0484], ["Si", 0.0168, 0.2317, 0.9963], ["Ge", 0.2239, 0.0227, 0.0025], ["Si", 0.9786, 0.7567, 0.0079], ["Ge", 0.2629, 0.5044, 0.0053], ["Si", 0.4993, 0.2337, 0.9924], ["Ge", 0.7843, 0.9854, 0.9958], ["Si", 0.5347, 0.7489, 0.0001], ["Ge", 0.7316, 0.5198, 0.0031], ["O", 0.829, 0.8537, 0.4327], ["O", 0.4769, 0.0879, 0.7526], ["O", 0.3147, 0.4118, 0.6672], ["O", 0.7709, 0.0216, 0.9437], ["Si", 0.6539, 0.7969, 0.6116], ["Al", 0.1145, 0.2052, 0.5224], ["O", 0.3968, 0.6186, 0.5246], ["O", 0.8566, 0.9263, 0.8577], ["O", 0.5071, 0.8303, 0.5926], ["O", 0.3927, 0.2033, 0.6224], ["O", 0.5636, 0.47, 0.4707], ["O", 0.2618, 0.2093, 0.5416], ["Si", 0.1045, 0.2736, 0.7305], ["Si", 0.3052, 0.6497, 0.8575], ["O", 0.5236, 0.102, 0.9706], ["O", 0.1289, 0.1954, 0.4672], ["Al", 0.4499, 0.3875, 0.6949], ["O", 0.8959, 0.6754, 0.8307], ["O", 0.0263, 0.5074, 0.6463], ["O", 0.1236, 0.0881, 0.62], ["O", 0.8772, 0.3911, 0.4452], ["O", 0.7183, 0.7197, 0.5747], ["Al", 0.6048, 0.1494, 0.7258], ["O", 0.022, 0.8478, 0.7918], ["Al", 0.767, 0.0584, 0.6454], ["O", 0.9479, 0.299, 0.9599], ["O", 0.7217, 0.5611, 0.8648], ["O", 0.1183, 0.132, 0.9811], ["O", 0.5304, 0.2719, 0.5207], ["Al", 0.4198, 0.6672, 0.7126], ["O", 0.2079, 0.672, 0.8208], ["O", 0.0759, 0.8439, 0.9164], ["O", 0.1472, 0.7282, 0.5253], ["O", 0.0059, 0.5724, 0.5651], ["O", 0.3437, 0.9844, 0.5861], ["Al", 0.7364, 0.5645, 0.5679], ["Al", 0.2859, 0.0697, 0.625], ["O", 0.2136, 0.0322, 0.8766], ["O", 0.6432, 0.7936, 0.8657], ["O", 0.5363, 0.5369, 0.9084], ["O", 0.4526, 0.9952, 0.8928], ["O", 0.1452, 0.4211, 0.7287], ["Al", 0.0458, 0.4226, 0.5899], ["Al", 0.4097, 0.4357, 0.9201], ["Al", 0.0247, 0.803, 0.7379], ["O", 0.3052, 0.7671, 0.8884], ["O", 0.6386, 0.8685, 0.759], ["Al", 0.0467, 0.6905, 0.8092], ["Al", 0.88, 0.3064, 0.9111], ["O", 0.907, 0.0644, 0.6131], ["O", 0.4424, 0.3122, 0.8813], ["O", 0.8191, 0.0129, 0.7767], ["O", 0.0379, 0.6752, 0.9715], ["Si", 0.4517, 0.9376, 0.5573], ["O", 0.6162, 0.7071, 0.6492], ["O", 0.2139, 0.1904, 0.7469], ["O", 0.6964, 0.0292, 0.7056], ["O", 0.7171, 0.2493, 0.4805], ["O", 0.8051, 0.4178, 0.7992], ["Al", 0.6468, 0.3914, 0.5077], ["Al", 0.2201, 0.8925, 0.9076], ["O", 0.3906, 0.8645, 0.5201], ["O", 0.3376, 0.5838, 0.7491], ["Al", 0.5892, 0.1325, 0.5023], ["O", 0.0363, 0.0819, 0.5439], ["Si", 0.2911, 0.8704, 0.6964], ["O", 0.9313, 0.1607, 0.8915], ["O", 0.0044, 0.576, 0.4712], ["O", 0.8604, 0.1663, 0.6775], ["Al", 0.3592, 0.2012, 0.766], ["Al", 0.8443, 0.2762, 0.7187], ["O", 0.2371, 0.7176, 0.4592], ["Al", 0.4235, 0.4758, 0.7781], ["O", 0.0531, 0.5082, 0.8175], ["O", 0.934, 0.3241, 0.6142], ["O", 0.0926, 0.2624, 0.679], ["O", 0.713, 0.3165, 0.9009], ["O", 0.3948, 0.8361, 0.7345], ["O", 0.042, 0.3577, 0.5351], ["O", 0.6094, 0.2768, 0.82], ["O", 0.379, 0.8872, 0.4328], ["O", 0.2904, 0.4229, 0.8034], ["O", 0.2905, 0.9625, 0.9545], ["O", 0.0697, 0.6527, 0.7552], ["Si", 0.4556, 0.5362, 0.5585], ["O", 0.1804, 0.3728, 0.6111], ["Al", 0.8741, 0.5106, 0.8351], ["Al", 0.8133, 0.7687, 0.8662], ["Al", 0.3368, 0.3596, 0.6137], ["O", 0.036, 0.8657, 0.5877], ["O", 0.1539, 0.8533, 0.7103], ["Al", 0.453, 0.9774, 0.9469], ["O", 0.0376, 0.0909, 0.8202], ["O", 0.4611, 0.5913, 0.6058], ["O", 0.3458, 0.1812, 0.8215], ["O", 0.1586, 0.3008, 0.8692], ["O", 0.8709, 0.7253, 0.9135], ["Al", 0.3823, 0.7336, 0.6158], ["Si", 0.5373, 0.2324, 0.6372], ["O", 0.5116, 0.5414, 0.6931], ["O", 0.3286, 0.3303, 0.4683], ["O", 0.662, 0.0804, 0.8709], ["O", 0.9729, 0.256, 0.7493], ["Al", 0.494, 0.9285, 0.7657], ["O", 0.35, 0.747, 0.6702], ["Al", 0.1734, 0.5291, 0.7713], ["O", 0.557, 0.0289, 0.542], ["O", 0.5487, 0.0609, 0.4574], ["Al", 0.8736, 0.4458, 0.6472], ["O", 0.4748, 0.3409, 0.9607], ["O", 0.7174, 0.9164, 0.6273], ["Si", 0.7634, 0.9313, 0.7401], ["O", 0.6991, 0.2655, 0.7478], ["O", 0.7801, 0.4851, 0.9533], ["Al", 0.5928, 0.548, 0.6434], ["O", 0.0259, 0.8719, 0.4684], ["O", 0.9354, 0.4218, 0.8788], ["Si", 0.6741, 0.367, 0.7877], ["Al", 0.9865, 0.1888, 0.6419], ["Al", 0.0975, 0.7219, 0.5765], ["O", 0.3191, 0.992, 0.6716], ["O", 0.6499, 0.1554, 0.6241], ["Al", 0.5768, 0.6377, 0.8644], ["Al", 0.8149, 0.0446, 0.8928], ["Al", 0.3045, 0.7384, 0.5116], ["O", 0.4421, 0.6373, 0.8365], ["O", 0.4611, 0.9482, 0.8195], ["Al", 0.081, 0.7276, 0.4773], ["O", 0.6568, 0.6565, 0.4359], ["O", 0.7441, 0.5102, 0.6198], ["O", 0.8902, 0.863, 0.9922], ["O", 0.2411, 0.7061, 0.5972], ["O", 0.5, 0.832, 0.9611], ["Al", 0.9599, 0.4875, 0.5183], ["O", 0.4248, 0.3384, 0.7463], ["O", 0.7997, 0.4751, 0.5262], ["Al", 0.0845, 0.1504, 0.8648], ["O", 0.2888, 0.4787, 0.9548], ["O", 0.5267, 0.2347, 0.6877], ["O", 0.5809, 0.4812, 0.7817], ["Al", 0.1484, 0.4174, 0.6674], ["O", 0.0816, 0.6072, 0.8956], ["Al", 0.0978, 0.4651, 0.8702], ["Al", 0.5988, 0.2395, 0.8708], ["Al", 0.3541, 0.0427, 0.8497], ["Si", 0.0256, 0.0115, 0.587], ["Si", 0.0147, 0.7104, 0.922], ["Al", 0.3696, 0.2993, 0.5198], ["Al", 0.309, 0.3291, 0.8476], ["Al", 0.6882, 0.4773, 0.9107], ["O", 0.2878, 0.5039, 0.8775], ["O", 0.5252, 0.3827, 0.633], ["O", 0.5956, 0.4948, 0.5507], ["O", 0.8178, 0.412, 0.6943], ["O", 0.8734, 0.8474, 0.722], ["O", 0.6215, 0.6355, 0.9893], ["Al", 0.9394, 0.9763, 0.8096], ["O", 0.3762, 0.4114, 0.5624], ["Al", 0.5754, 0.9423, 0.8601]]}, "structure_after_r2scan": {"lattice_angstrom": [[10.99, 0.0, 0.0], [0.0, 10.99, 0.0], [0.0, 0.0, 32.454]], "sites_fractional": [["Si", 0.9584, 0.9299, 0.4265], ["Si", 0.2299, 0.2613, 0.4373], ["Si", 0.9657, 0.4995, 0.4241], ["Si", 0.2888, 0.781, 0.4155], ["Si", 0.4747, 0.9984, 0.4188], ["Si", 0.7769, 0.2786, 0.432], ["Si", 0.5625, 0.5404, 0.4259], ["Si", 0.7373, 0.7581, 0.4083], ["Ge", 0.1228, 0.3859, 0.3884], ["Si", 0.3558, 0.1428, 0.386], ["Ge", 0.1196, 0.871, 0.3793], ["Si", 0.397, 0.6265, 0.3836], ["Ge", 0.6327, 0.3739, 0.3841], ["Si", 0.8834, 0.1211, 0.3936], ["Ge", 0.6091, 0.8909, 0.3747], ["Si", 0.8728, 0.6294, 0.3759], ["Si", 0.0007, 0.2487, 0.3438], ["Ge", 0.2503, 0.0075, 0.339], ["Si", 0.0022, 0.7472, 0.3357], ["Ge", 0.2554, 0.5047, 0.3416], ["Si", 0.4957, 0.2508, 0.3415], ["Ge", 0.759, 0.0125, 0.34], ["Si", 0.4991, 0.7492, 0.3358], ["Ge", 0.75, 0.4958, 0.3364], ["Si", 0.1236, 0.1264, 0.2963], ["Si", 0.3764, 0.3736, 0.2963], ["Si", 0.1236, 0.6264, 0.2963], ["Si", 0.3764, 0.8736, 0.2963], ["Si", 0.6236, 0.1264, 0.2963], ["Si", 0.8764, 0.3736, 0.2963], ["Si", 0.6236, 0.6264, 0.2963], ["Si", 0.8764, 0.8736, 0.2963], ["Si", 0.9986, 0.0014, 0.2549], ["Si", 0.2514, 0.2486, 0.2549], ["Si", 0.9986, 0.5014, 0.2549], ["Si", 0.2514, 0.7486, 0.2549], ["Si", 0.4986, 0.0014, 0.2549], ["Si", 0.7514, 0.2486, 0.2549], ["Si", 0.4986, 0.5014, 0.2549], ["Si", 0.7514, 0.7486, 0.2549], ["Ge", 0.1236, 0.3736, 0.2126], ["Si", 0.3764, 0.1264, 0.2126], ["Ge", 0.1236, 0.8736, 0.2126], ["Si", 0.3764, 0.6264, 0.2126], ["Ge", 0.6236, 0.3736, 0.2126], ["Si", 0.8764, 0.1264, 0.2126], ["Ge", 0.6236, 0.8736, 0.2126], ["Si", 0.8764, 0.6264, 0.2126], ["Si", 0.9986, 0.2486, 0.1693], ["Ge", 0.2514, 0.0014, 0.1693], ["Si", 0.9986, 0.7486, 0.1693], ["Ge", 0.2514, 0.5014, 0.1693], ["Si", 0.4986, 0.2486, 0.1693], ["Ge", 0.7514, 0.0014, 0.1693], ["Si", 0.4986, 0.7486, 0.1693], ["Ge", 0.7514, 0.5014, 0.1693], ["Si", 0.1236, 0.1264, 0.127], ["Si", 0.3764, 0.3736, 0.127], ["Si", 0.1236, 0.6264, 0.127], ["Si", 0.3764, 0.8736, 0.127], ["Si", 0.6236, 0.1264, 0.127], ["Si", 0.8764, 0.3736, 0.127], ["Si", 0.6236, 0.6264, 0.127], ["Si", 0.8764, 0.8736, 0.127], ["Si", 0.0002, 0.9992, 0.0858], ["Si", 0.2464, 0.2535, 0.0855], ["Si", 0.9985, 0.4987, 0.0857], ["Si", 0.2545, 0.7484, 0.0857], ["Si", 0.4963, 0.0051, 0.0837], ["Si", 0.7535, 0.2468, 0.0843], ["Si", 0.5015, 0.4937, 0.083], ["Si", 0.7473, 0.7534, 0.0871], ["Ge", 0.1154, 0.3702, 0.0401], ["Si", 0.3669, 0.1332, 0.0421], ["Ge", 0.121, 0.8654, 0.0441], ["Si", 0.3875, 0.6386, 0.0419], ["Ge", 0.6213, 0.3547, 0.0386], ["Si", 0.8819, 0.1244, 0.0422], ["Ge", 0.6304, 0.882, 0.0424], ["Si", 0.8672, 0.6222, 0.0477], ["Si", 0.0136, 0.2244, 0.9967], ["Ge", 0.2197, 0.0177, 0.0017], ["Si", 0.9755, 0.7531, 0.007], ["Ge", 0.2589, 0.5025, 0.005], ["Si", 0.4931, 0.2273, 0.9926], ["Ge", 0.7835, 0.9797, 0.9958], ["Si", 0.5319, 0.7434, 0.9992], ["Ge", 0.729, 0.518, 0.0023], ["O", 0.8278, 0.8555, 0.4316], ["O", 0.4731, 0.0828, 0.7509], ["O", 0.3138, 0.4087, 0.6683], ["O", 0.7638, 0.0144, 0.9434], ["Si", 0.6482, 0.796, 0.6111], ["Al", 0.1095, 0.208, 0.5207], ["O", 0.3896, 0.6137, 0.5238], ["O", 0.8488, 0.9162, 0.8572], ["O", 0.5021, 0.8317, 0.5923], ["O", 0.3872, 0.2018, 0.6237], ["O", 0.5628, 0.4731, 0.4695], ["O", 0.2567, 0.2085, 0.5395], ["Si", 0.1035, 0.2681, 0.7295], ["Si", 0.2972, 0.6366, 0.8561], ["O", 0.5176, 0.099, 0.9682], ["O", 0.1233, 0.2006, 0.4654], ["Al", 0.4449, 0.3863, 0.6983], ["O", 0.887, 0.6646, 0.8297], ["O", 0.0246, 0.5071, 0.6467], ["O", 0.1187, 0.0889, 0.6185], ["O", 0.8727, 0.3944, 0.4432], ["O", 0.712, 0.7181, 0.5742], ["Al", 0.6019, 0.1455, 0.7252], ["O", 0.0141, 0.8367, 0.7916], ["Al", 0.7624, 0.0568, 0.6452], ["O", 0.9431, 0.2881, 0.9596], ["O", 0.7156, 0.5485, 0.8641], ["O", 0.1148, 0.1261, 0.9798], ["O", 0.5271, 0.2716, 0.519], ["Al", 0.4158, 0.661, 0.7126], ["O", 0.2024, 0.6597, 0.8187], ["O", 0.0723, 0.8343, 0.9139], ["O", 0.1407, 0.7274, 0.5243], ["O", 0.0034, 0.5743, 0.5653], ["O", 0.3409, 0.9906, 0.5835], ["Al", 0.7322, 0.5631, 0.5675], ["Al", 0.2811, 0.0679, 0.6238], ["O", 0.2075, 0.0212, 0.8746], ["O", 0.6349, 0.7804, 0.8633], ["O", 0.5294, 0.5276, 0.907], ["O", 0.4453, 0.9843, 0.8916], ["O", 0.1428, 0.4156, 0.7286], ["Al", 0.0451, 0.4252, 0.59], ["Al", 0.4043, 0.4273, 0.9207], ["Al", 0.0189, 0.7925, 0.7377], ["O", 0.3019, 0.7569, 0.8854], ["O", 0.6319, 0.8602, 0.7554], ["Al", 0.0383, 0.6786, 0.8088], ["Al", 0.8734, 0.296, 0.9116], ["O", 0.9015, 0.0657, 0.6121], ["O", 0.4355, 0.3034, 0.8813], ["O", 0.8129, 0.0021, 0.7759], ["O", 0.0345, 0.6703, 0.9704], ["Si", 0.4486, 0.938, 0.556], ["O", 0.6065, 0.7055, 0.6481], ["O", 0.2147, 0.1847, 0.7444], ["O", 0.6941, 0.0256, 0.7044], ["O", 0.7147, 0.2517, 0.4789], ["O", 0.8029, 0.4039, 0.7996], ["Al", 0.6432, 0.392, 0.5063], ["Al", 0.2173, 0.8827, 0.9064], ["O", 0.3885, 0.8608, 0.5196], ["O", 0.3374, 0.5764, 0.7493], ["Al", 0.5872, 0.1329, 0.5007], ["O", 0.0288, 0.0861, 0.5426], ["Si", 0.2843, 0.8619, 0.6953], ["O", 0.9243, 0.1507, 0.8908], ["O", 0.0018, 0.5764, 0.4703], ["O", 0.856, 0.166, 0.6767], ["Al", 0.3569, 0.1973, 0.7663], ["Al", 0.8421, 0.2732, 0.7191], ["O", 0.2364, 0.7197, 0.4589], ["Al", 0.4214, 0.4767, 0.7825], ["O", 0.0462, 0.4984, 0.8173], ["O", 0.9324, 0.3259, 0.6136], ["O", 0.0901, 0.2609, 0.6777], ["O", 0.7063, 0.3065, 0.9006], ["O", 0.3891, 0.8308, 0.7332], ["O", 0.0405, 0.3608, 0.5348], ["O", 0.6032, 0.2652, 0.8198], ["O", 0.3775, 0.8901, 0.4318], ["O", 0.2845, 0.4137, 0.8033], ["O", 0.2851, 0.9558, 0.953], ["O", 0.0638, 0.6427, 0.7546], ["Si", 0.4512, 0.5333, 0.5577], ["O", 0.1816, 0.3784, 0.611], ["Al", 0.8675, 0.4997, 0.8356], ["Al", 0.8062, 0.7582, 0.8655], ["Al", 0.3385, 0.3611, 0.6144], ["O", 0.0292, 0.8683, 0.5858], ["O", 0.1478, 0.8444, 0.7099], ["Al", 0.4479, 0.9717, 0.9464], ["O", 0.03, 0.0807, 0.8194], ["O", 0.4549, 0.5888, 0.6049], ["O", 0.34, 0.1724, 0.821], ["O", 0.151, 0.2896, 0.8684], ["O", 0.8655, 0.7159, 0.9124], ["Al", 0.3803, 0.7323, 0.6155], ["Si", 0.5326, 0.2321, 0.6374], ["O", 0.5104, 0.5372, 0.6929], ["O", 0.3272, 0.33, 0.4669], ["O", 0.6553, 0.0693, 0.8701], ["O", 0.9722, 0.2475, 0.7482], ["Al", 0.4895, 0.9232, 0.7641], ["O", 0.3431, 0.7371, 0.6698], ["Al", 0.17, 0.521, 0.7723], ["O", 0.555, 0.0273, 0.54], ["O", 0.5489, 0.0616, 0.4557], ["Al", 0.8716, 0.4463, 0.6476], ["O", 0.469, 0.3356, 0.9611], ["O", 0.7145, 0.914, 0.6268], ["Si", 0.7587, 0.9232, 0.7384], ["O", 0.6961, 0.2597, 0.7476], ["O", 0.7755, 0.4763, 0.9525], ["Al", 0.5877, 0.5449, 0.6428], ["O", 0.025, 0.8725, 0.4669], ["O", 0.9295, 0.4106, 0.8788], ["Si", 0.6703, 0.357, 0.7886], ["Al", 0.9815, 0.1893, 0.6412], ["Al", 0.0933, 0.725, 0.5756], ["O", 0.3112, 0.9809, 0.6688], ["O", 0.6431, 0.1521, 0.6242], ["Al", 0.5704, 0.6237, 0.8626], ["Al", 0.8078, 0.0351, 0.8927], ["Al", 0.2991, 0.7364, 0.5124], ["O", 0.4344, 0.615, 0.8336], ["O", 0.4564, 0.9405, 0.818], ["Al", 0.0796, 0.7285, 0.4757], ["O", 0.6551, 0.658, 0.434], ["O", 0.7403, 0.5094, 0.6198], ["O", 0.8904, 0.8592, 0.9891], ["O", 0.2398, 0.7159, 0.5948], ["O", 0.4959, 0.8267, 0.9601], ["Al", 0.9579, 0.4899, 0.5182], ["O", 0.4241, 0.3355, 0.7489], ["O", 0.7976, 0.4777, 0.5255], ["Al", 0.0767, 0.1396, 0.8642], ["O", 0.2852, 0.4789, 0.954], ["O", 0.526, 0.2385, 0.688], ["O", 0.5804, 0.4742, 0.7834], ["Al", 0.1474, 0.4162, 0.6674], ["O", 0.0741, 0.5988, 0.8941], ["Al", 0.0903, 0.4545, 0.8702], ["Al", 0.5921, 0.229, 0.8709], ["Al", 0.3485, 0.0333, 0.8487], ["Si", 0.0198, 0.0145, 0.5855], ["Si", 0.0093, 0.7024, 0.9212], ["Al", 0.3657, 0.2982, 0.5185], ["Al", 0.3016, 0.3201, 0.848], ["Al", 0.6817, 0.4675, 0.9107], ["O", 0.2776, 0.4931, 0.8764], ["O", 0.5212, 0.3807, 0.6301], ["O", 0.5919, 0.4943, 0.5497], ["O", 0.8175, 0.4089, 0.6945], ["O", 0.8695, 0.8396, 0.7203], ["O", 0.6206, 0.6328, 0.9862], ["Al", 0.9319, 0.9658, 0.8095], ["O", 0.3739, 0.4074, 0.5617], ["Al", 0.5687, 0.9314, 0.8594]]}, "definitions": "The barrier for holes is the channel's valence edge less the insulator's, and that for electrons is the insulator's conduction edge less the channel's. By our own rule, the glass's valence edge passes over one filled level for every 20 anions, which in oxides usually puts it 0.2 to 0.7 eV under the highest, and with nitrogen can put it further. Its conduction edge passes over up to as many empty levels that are spread over fewer than ten atoms.", "notes_on_the_results": {"why_null": "On silicon, melts by this potential put the conduction edges of Al₂O₃, AlN and ZrO₂ 0.9 to 1.7 eV below those from internal photoemission. Si₃Ge wasn't compared, but its faces are mostly silicon, so its barriers are left null too where the cations are mostly Al or mostly Zr."}, "run_times": ["r²SCAN and HSE06 on the channel's crystal in our DFT code (8 atoms): 120 s on 16 vCPUs (Intel Xeon).", "melt, quench and vibrations of the glass with PET-MAD, 6 runs (117 atoms): 1,820 to 1,961 s each on 4 vCPUs (AMD EPYC).", "r²SCAN relaxation of the glass in our DFT code, 6 runs (117 atoms): 81 to 266 s each on 16 vCPUs (AMD EPYC).", "levels of the glass in our DFT code, once with HSE06 and twice with dielectric-dependent PBE0, 6 runs (117 atoms): 115 to 319 s each on 16 vCPUs (AMD EPYC).", "melt and quench of the insulator on the channel with PET-MAD, 10 runs (247 atoms): 1,087 to 2,044 s each on 16 vCPUs (AMD EPYC, Intel Xeon).", "r²SCAN relaxation of the stack in our DFT code, 10 runs (247 atoms): 104 to 274 s each on 16 vCPUs (AMD EPYC, Intel Xeon)."]}